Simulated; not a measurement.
{"series": "Conductors on both sides of 2 atomic planes of Ti(0001)", "what_changes": "the conductor, and with it the match of the lattices", "about": "These values are gathered from the members' own records, and the series may have further members that aren't given here. A pair of members is compared in the methods that have both. The methods disagree on it if two put it in opposite orders, each by more than any stated margin, and it's otherwise too close to tell if one is within that margin. Signs are counted likewise. A percentage is null where the mean size is within the margin. Agreement between methods doesn't show that they're right.", "quantities": [{"quantity": "the specific resistance at 300 K, in fΩ m²", "methods_and_checks": ["Landauer transmission at zero bias between perfect leads, by plane-wave DFT, with every method on one structure. The value is 1/G − (1/G₁ + 1/G₂)/2, where G₁ and G₂ are the ballistic conductances of the two leads alone. This method missed its lab check. On sharp joins of 27 pairs of elemental metals, the main method differed from the resistances measured in cold, mostly sputtered multilayers by a factor of 1.8 on average, with 16 too high, and several off by over threefold. A magnet counted by a quarter of the sum of its two spins' resistances. Without the 4 pairs that mix most in those samples the mean factor was 1.6. Where two pairs' measurements differ by over 75%, it ordered them rightly 83% of the time. Through a layer of h-BN it was many orders of magnitude under the one measurement, whose transferred sheet may not have been in clean contact. We found no usable measurement for a conducting liner, a residue or a compound's join."], "members": [{"member": "Cu(111)", "note": "4:3:4 cells of Cu:Ti:Cu, with their closest rows 30° apart and strains of up to 0.4%. Other forms, in r²SCAN: 3.09 (0.01 J/m² higher).", "r²SCAN": 3.03, "PBEsol": 2.28, "LAK": 3.81}, {"member": "Ir(111)", "note": "16:13:16 cells of Ir:Ti:Ir, with their closest rows 14° apart and strains of up to 1.8%. The Ti is partly rebuilt, with its atoms 0.4 Å from its crystal's sites on average, and up to 1.9 Å. r²SCAN's resistance is with spin, and with moments of up to 0.6 μB at or near the film. Without spin the same structure has 1.77 fΩ m² (5% less). PBEsol and LDA lost those moments, which may be an artefact of r²SCAN, so the value without spin is the one to compare across methods. In PBEsol and LDA: some or all of the moments that the run started with faded. The largest moment between the leads is 0.6 μB in r²SCAN, 0.0 μB in PBEsol and 0.0 μB in LDA.", "r²SCAN": 1.87, "PBEsol": 1.64, "LDA": 1.61}, {"member": "Mo(110)", "note": "15:14:15 cells of Mo:Ti:Mo, with their closest rows 0° apart and strains of up to 0.9%. The Ti is buckled or distorted, with its atoms 0.5 Å from its crystal's sites on average, and up to 0.7 Å.", "r²SCAN": 1.55, "PBEsol": 1.35, "LAK": 1.74}, {"member": "Rh(111)", "note": "16:13:16 cells of Rh:Ti:Rh, with their closest rows 14° apart and strains of up to 1.0%.", "r²SCAN": 1.35, "PBEsol": 1.25, "LAK": 1.44}, {"member": "Ru(0001)", "note": "16:13:16 cells of Ru:Ti:Ru, with their closest rows 14° apart and strains of up to 1.5%. The Ti is partly rebuilt, with its atoms 1.0 Å from its crystal's sites on average, and up to 1.5 Å. Other forms, in r²SCAN: 1.09 (0.01 J/m² higher).", "r²SCAN": 1.07, "PBEsol": 1.01, "LAK": 1.12}, {"member": "W(110)", "note": "15:14:15 cells of W:Ti:W, with their closest rows 0° apart and strains of up to 1.3%. The Ti is buckled or distorted, with its atoms 0.5 Å from its crystal's sites on average, and up to 0.7 Å. r²SCAN's resistance is with spin, and with moments of up to 0.4 μB at or near the film. Without spin the same structure has 2.17 fΩ m² (1% less). PBEsol and LDA lost those moments, which may be an artefact of r²SCAN, so the value without spin is the one to compare across methods. In PBEsol and LDA: some or all of the moments that the run started with faded. The largest moment between the leads is 0.4 μB in r²SCAN, 0.0 μB in PBEsol and 0.0 μB in LDA.", "r²SCAN": 2.19, "PBEsol": 1.9, "LDA": 1.78}], "agreement": {"margin": 0.02, "all methods": {"on_each_member's_sign": {"agree": 6, "disagree": 0}, "on_each_pair's_order": {"agree": 15, "disagree": 0}}, "PBEsol against r²SCAN": {"on_each_member's_sign": {"agree": 6, "disagree": 0}, "on_each_pair's_order": {"agree": 15, "disagree": 0}, "mean_difference": -0.272, "mean_absolute_difference_as_percent_of_the_mean_size": 14.7, "mean_absolute_difference_in_changes_between_members_as_percent_of_their_mean_size": 32.0}, "LAK against r²SCAN": {"on_each_member's_sign": {"agree": 4, "disagree": 0}, "on_each_pair's_order": {"agree": 6, "disagree": 0}, "mean_difference": 0.278, "mean_absolute_difference_as_percent_of_the_mean_size": 15.9, "mean_absolute_difference_in_changes_between_members_as_percent_of_their_mean_size": 37.7}, "LDA against r²SCAN": {"on_each_member's_sign": {"agree": 2, "disagree": 0}, "on_each_pair's_order": {"agree": 1, "disagree": 0}, "mean_difference": -0.335, "mean_absolute_difference_as_percent_of_the_mean_size": 16.5, "mean_absolute_difference_in_changes_between_members_as_percent_of_their_mean_size": 46.9}}}, {"quantity": "the work of adhesion (the least, where several interfaces were parted), in J/m²", "methods_and_checks": ["Plane-wave DFT, at 0 K, with the other methods as single points. Works of adhesion missed our lab check, on 12 similar pairs, nearly all with Cu. Clean cells at 0 K differed from the measurements, most of which were made hot, by 99% of their size on average (10 too high)."], "members": [{"member": "Cu(111)", "note": "4:3:4 cells of Cu:Ti:Cu, with their closest rows 30° apart and strains of up to 0.4%.", "r²SCAN": 3.3, "PBEsol": 3.6, "RPBE": 2.69}, {"member": "Ir(111)", "note": "16:13:16 cells of Ir:Ti:Ir, with their closest rows 14° apart and strains of up to 1.8%. The Ti is partly rebuilt, with its atoms 0.4 Å from its crystal's sites on average, and up to 1.9 Å.", "r²SCAN": 5.45, "PBEsol": 5.58, "RPBE": 4.7}, {"member": "Mo(110)", "note": "15:14:15 cells of Mo:Ti:Mo, with their closest rows 0° apart and strains of up to 0.9%. The Ti is buckled or distorted, with its atoms 0.5 Å from its crystal's sites on average, and up to 0.7 Å.", "r²SCAN": 4.85, "PBEsol": 5.17, "RPBE": 4.33}, {"member": "Rh(111)", "note": "16:13:16 cells of Rh:Ti:Rh, with their closest rows 14° apart and strains of up to 1.0%.", "r²SCAN": 5.36, "PBEsol": 5.58, "RPBE": 4.59}, {"member": "Ru(0001)", "note": "16:13:16 cells of Ru:Ti:Ru, with their closest rows 14° apart and strains of up to 1.5%. The Ti is partly rebuilt, with its atoms 1.0 Å from its crystal's sites on average, and up to 1.5 Å.", "r²SCAN": 4.99, "PBEsol": 5.24, "RPBE": 4.3}, {"member": "W(110)", "note": "15:14:15 cells of W:Ti:W, with their closest rows 0° apart and strains of up to 1.3%. The Ti is buckled or distorted, with its atoms 0.5 Å from its crystal's sites on average, and up to 0.7 Å.", "r²SCAN": 5.16, "PBEsol": 5.42, "RPBE": 4.62}], "agreement": {"margin": 0.05, "all methods": {"on_each_member's_sign": {"agree": 6, "disagree": 0}, "on_each_pair's_order": {"agree": 12, "disagree": 0, "too_close_to_tell": 3}}, "PBEsol against r²SCAN": {"on_each_member's_sign": {"agree": 6, "disagree": 0}, "on_each_pair's_order": {"agree": 14, "disagree": 0, "too_close_to_tell": 1}, "mean_difference": 0.247, "mean_absolute_difference_as_percent_of_the_mean_size": 5.1, "mean_absolute_difference_in_changes_between_members_as_percent_of_their_mean_size": 9.6}, "RPBE against r²SCAN": {"on_each_member's_sign": {"agree": 6, "disagree": 0}, "on_each_pair's_order": {"agree": 13, "disagree": 0, "too_close_to_tell": 2}, "mean_difference": -0.647, "mean_absolute_difference_as_percent_of_the_mean_size": 13.3, "mean_absolute_difference_in_changes_between_members_as_percent_of_their_mean_size": 15.7}}}]}